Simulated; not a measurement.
{"subject": "Segregation of V to the coincidence interface of Cu(111) with N-terminated WC-type TaN(0001)", "series": ["Guests at the coincidence interface of Cu(111) with N-terminated WC-type TaN(0001), in which the guest changes", "V at the interfaces of Cu (fcc), in which the other material or the faces that meet changes"], "method": "Plane-wave PAW r²SCAN, at a cutoff of 510 eV, with no spin–orbit coupling, zero-point energy or entropy. The periodic cell has 147 sites and one guest for every 0.66 nm² of the interface, 8.8 Å from its images. Its size is fixed, and its second interface, whose atoms are held, is 14.0 Å away across the Cu. The learned potential PET-MAD proposed forms at the interface from 19 starts. r²SCAN relaxed 3 of those forms, mostly the likeliest to be lowest. The perfect crystal, in a cell of 108 sites, was searched likewise. The starts had the guest both on sites and in holes, and an atom that it replaces goes to the perfect crystal. A guest beside a vacancy wasn't tried, and a large one may lie lower there. Nor was it tried on the sites of the TaN or inside that, where it may lie lower. Relaxations ran to 0.015 eV/Å, looser than the program's default, on 6 k-points with a Gaussian smearing of 0.25 eV. Each energy is a single point on 35 k-points, at a smearing of 0.15 eV, with a search for lower electronic states, extrapolated to no smearing. In those the program solves a few k-points and interpolates to the rest, which isn't its default, and the search's trials take a coarser mesh. The other cells' meshes are about as dense. The other methods are such single points on r²SCAN's lowest structures, scaled to their own volume of Cu: PBEsol (480 eV, lengths × 0.9964) and RPBE (480 eV, lengths × 1.0269). Neighbours are an element's atoms up to 1.25 times as far as its nearest. A segregation energy is a form's energy less that of the guest's lowest form in the perfect crystal, so a negative one means that the interface binds it. Whether the guest would dissolve or precipitate isn't tested.", "known_errors": "In our tests on 6 cases at interfaces, twice the area moved the lowest segregation energy by 0.04 eV on average (8% of the mean size, and at most 0.11 eV), and the change in the work of separation by 0.07 eV on average (8% of the mean size, and at most 0.18 eV). Harder searches on other potentials found a form over 0.05 eV lower, in the bulk or at the interface, in none of 20 random cases, and on the faces in 4 of 20. None of those tests had a compound wire or SiO2. ", "lab_check": "Too few measurements could be compared to pass or fail our segregation energies at interfaces. Against the only one, a loosely measured enthalpy at Al's interface with Al₂O₃, r²SCAN bound the guest too weakly, by 57% of the measured size.", "clean_interface": {"method": "r²SCAN", "surface_cells_of_wire_and_partner": [4, 3], "angle_between_their_shortest_lattice_vectors_deg": 30.0, "wire_strain_percent": 0, "partner_principal_strains_percent": [-0.6, -0.6], "wire_thickness_A": 14.0, "partner_thickness_A": 9.9, "wire_atoms_in_a_full_layer": 12, "wire_atoms_added_at_the_interface": 0, "wires_outer_layers": [{"atoms": 12, "spacing_from_the_partners_first_layer_A": 1.65}], "pairs_across_the_interface": {"Cu-N": {"shortest_A": 1.88, "within_2.44_A": {"pairs_per_nm2": 31.6, "mean_A": 2.1}}, "Cu-Ta": {"shortest_A": 2.92, "within_3.62_A": {"pairs_per_nm2": 40.6, "mean_A": 3.34}}}, "work_of_parting_one_layer_within_the_wire_J_m2": 3.32, "found_by": "learned potentials' searches over translations and the number of the wire's atoms, with the lowest forms relaxed in r²SCAN. The orientation and termination were chosen, and the interface was kept sharp."}, "doubts": ["Some of these results are doubtful; see the notes after them."], "in_the_perfect_crystal": [{"form": "in place of Cu", "r²SCAN": {"site_without_the_guest": {"neighbours": "12 Cu at a mean 2.53 Å", "Voronoi_volume_A3": 11.4}, "guest_to_neighbours_A": {"Cu": [2.56, 2.56, 2.56, 2.56, 2.56, 2.56, 2.56, 2.56, 2.56, 2.56, 2.56, 2.56]}, "guest_Voronoi_volume_A3": 11.9, "largest_move_of_the_host_A": 0.03, "guest_Bader_charge_e": 1.01, "guest_Hirshfeld_moment_muB": 2.01}, "PBEsol": {"guest_Hirshfeld_moment_muB": 1.49}, "RPBE": {"guest_Hirshfeld_moment_muB": 1.96}}], "at_the_interface": [{"form": "in place of Cu, on the plane", "such_places_per_nm2": 13.55, "r²SCAN": {"site_without_the_guest": {"neighbours": "2 N at a mean 2.13 Å, 9 Cu at a mean 2.54 Å and 3 Ta at a mean 3.39 Å", "Voronoi_volume_A3": 10.9}, "guest_off_that_site_A": 0.99, "guest_to_neighbours_A": {"N": [1.85, 1.86, 1.93], "Cu": [2.53, 2.65, 2.69, 2.72, 2.75, 2.91, 2.99, 3.1]}, "guest_Voronoi_volume_A3": 10.5, "largest_move_of_the_host_A": 0.59, "guest_Bader_charge_e": 1.52, "guest_Hirshfeld_moment_muB": 0.0, "segregation_energy_eV": -2.68}, "PBEsol": {"guest_Hirshfeld_moment_muB": 0.0}, "RPBE": {"guest_Hirshfeld_moment_muB": 0.0}}, {"form": "in place of Cu, 1.0 Å from the plane (the tightest site)", "such_places_per_nm2": 4.52, "r²SCAN": {"site_without_the_guest": {"neighbours": "1 N at a mean 1.88 Å and 9 Cu at a mean 2.50 Å", "Voronoi_volume_A3": 10.5}, "guest_to_neighbours_A": {"N": [1.78]}, "guest_Voronoi_volume_A3": 10.9, "largest_move_of_the_host_A": 0.08, "guest_Bader_charge_e": 1.19, "guest_Hirshfeld_moment_muB": 1.65, "segregation_energy_eV": -0.43}}, {"form": "in place of Cu, 2.8 Å from the plane (the roomiest site)", "such_places_per_nm2": 4.52, "r²SCAN": {"site_without_the_guest": {"neighbours": "12 Cu at a mean 2.54 Å", "Voronoi_volume_A3": 11.5}, "guest_to_neighbours_A": {"Cu": [2.55, 2.55, 2.55, 2.57, 2.57, 2.57, 2.58, 2.58, 2.58, 2.58, 2.58, 2.58]}, "guest_Voronoi_volume_A3": 12.0, "largest_move_of_the_host_A": 0.05, "guest_Bader_charge_e": 1.03, "guest_Hirshfeld_moment_muB": 2.06, "segregation_energy_eV": 0.01}}], "lowest_form": {"segregation_energy_eV": {"r²SCAN": -2.68, "PBEsol": -2.87, "RPBE": -2.81}, "agreement": "The methods agree on the sign. In r²SCAN, PBEsol and RPBE the interface binds the guest. They span 0.19 eV, or 7% of the largest."}, "cohesion": {"method": "The cell is parted between its two materials by 13 Å of vacuum, with a dipole correction, and relaxed. The change in the work of separation is the guest's energy on the faces less that in its lowest form at the interface (Rice and Wang's measure), so a positive one strengthens it and a negative one embrittles it. This is ideal brittle parting, with no plasticity, and it matters only as far as the guest gathers there. r²SCAN relaxed 4 of the potential's forms on the faces. The two materials stay joined at the cell's second interface.", "lab_check": "This sort missed its lab check, of the sign of a guest's effect on adhesion. With the guest in the lowest form that counted on either face, r²SCAN (in some cases r²SCAN+rVV10) had the right sign in 12 of 13 cases where it lowers a measured adhesion, and in 6 of 11 where it raises one (3 of 11 before we found values on oxides' faces unsound, and stopped counting them). With the guest kept on the wire's face those were 9 of 13 and 9 of 11. Most of the measurements are loose, and a bare face can be far more reactive than a real one.", "doubts": ["Some of these results are doubtful; see the notes after them."], "with_the_guest_on_the_face_of_the_wire": {"form": "in place of Cu, 1.9 Å beneath the outermost plane of the face of Cu", "r²SCAN": {"site_without_the_guest": {"neighbours": "12 Cu at a mean 2.52 Å", "Voronoi_volume_A3": 11.3}, "guest_to_neighbours_A": {"Cu": [2.52, 2.52, 2.52, 2.56, 2.56, 2.56, 2.56, 2.56, 2.56, 2.61, 2.61, 2.61]}, "guest_Voronoi_volume_A3": 11.9, "largest_move_of_the_host_A": 0.1, "guest_Bader_charge_e": 1.03, "guest_Hirshfeld_moment_muB": 2.01, "change_in_work_function_eV": -0.02, "segregation_energy_eV": 0.0}, "PBEsol": {"guest_Hirshfeld_moment_muB": 1.51}, "RPBE": {"guest_Hirshfeld_moment_muB": 1.96}, "change_in_work_of_separation_eV_per_guest": {"r²SCAN": 2.68, "PBEsol": 2.88, "RPBE": 2.82}, "at_this_coverage": {"r²SCAN": {"J_m2": 0.65, "percent_of_the_clean_work": 27.2}}, "agreement": "The methods agree on the sign. In r²SCAN, PBEsol and RPBE it raises the work of this parting, which isn't the easiest. They span 0.20 eV, or 7% of the largest."}, "with_the_guest_on_the_face_of_the_other_material": {"form": "added, 1.0 Å beyond the outermost plane of the face of TaN", "r²SCAN": {"guest_to_neighbours_A": {"N": [1.82, 1.82, 1.82]}, "largest_move_of_the_host_A": 0.16, "guest_Bader_charge_e": 1.62, "guest_Hirshfeld_moment_muB": 0.67, "change_in_work_function_eV": -1.7, "segregation_energy_eV": -3.69}, "PBEsol": {"guest_Hirshfeld_moment_muB": 0.0}, "RPBE": {"guest_Hirshfeld_moment_muB": 0.12}, "change_in_work_of_separation_eV_per_guest": {"r²SCAN": -1.01, "PBEsol": -0.9, "RPBE": -0.31}, "at_this_coverage": {"r²SCAN": {"J_m2": -0.24, "percent_of_the_clean_work": -10.2}}, "agreement": "The methods agree on the sign. In r²SCAN, PBEsol and RPBE it lowers the work of separation of the interface. They span 0.70 eV, or 69% of the largest."}, "notes_on_the_results": {"doubts": ["So its faces are metastable, and the value of a guest that disturbs them is unsure by up to about 1.1 eV."]}}, "structure": {"about": "The lowest form at the interface, relaxed in r²SCAN, in Å, from the guest outwards. The interface is normal to z.", "cell": [[7.585, 4.379, 0.0], [-7.585, 4.379, 0.0], [0.0, 0.0, 23.935]], "atoms": "V 0.00 0.00 0.00; N 1.61 0.06 0.92; N -0.88 -1.37 0.91; N -0.86 1.47 0.90; Cu -1.16 2.05 -0.93; Cu -2.51 -0.17 -0.83; Cu 1.41 2.12 -0.85; Cu -1.15 -2.33 -0.81; Cu 2.63 -0.17 -0.77; Ta 0.79 -1.40 2.23; Ta 0.79 1.57 2.20; Ta -1.78 0.09 2.19; Cu 1.41 -2.40 -0.85; Cu -1.09 0.43 -2.75; Cu 1.38 0.48 -2.73; Cu 0.16 -1.71 -2.79; N 1.61 -2.82 0.99; N 1.61 3.01 0.92; N -3.44 0.09 0.92; Cu 0.15 2.67 -2.87; Ta 3.31 0.09 2.17; Ta -1.76 -2.84 2.17; N 1.60 0.10 3.67; N -0.92 -1.36 3.67; N -0.92 1.55 3.65; Cu -2.37 -1.71 -2.85; Ta -1.76 3.01 2.15; Cu 2.67 -1.70 -2.84; Cu -3.68 2.04 -0.79; Cu 0.12 4.24 -0.74; N 4.13 -1.36 0.91; Cu 3.95 1.94 -0.87; N 4.14 1.55 0.97; Cu -2.40 2.66 -2.86; Cu -3.67 0.49 -2.82; Cu 2.71 2.66 -2.85; Cu 3.95 0.44 -2.80; N 1.61 -2.83 3.66; Cu -4.91 -0.21 -0.62; Cu 0.18 1.12 -4.85; Ta -4.29 -1.37 2.14; N 1.61 3.02 3.65; N -3.45 0.10 3.65; Ta -4.27 1.56 2.14; Cu -1.07 -1.06 -4.87; Cu 1.44 -1.05 -4.87; Cu 5.21 -0.21 -0.61; Ta 0.76 -1.36 5.09; Ta 0.76 1.57 5.08; Ta -1.77 0.11 5.07; Cu -2.34 1.11 -4.86; Cu 2.71 1.12 -4.86; N 4.14 -1.36 3.64; N 4.13 1.56 3.65; Cu 0.18 -3.26 -4.85; Cu -1.08 3.32 -4.89; Ta 3.29 0.11 5.07; Ta -1.77 -2.81 5.07; Cu 1.45 3.32 -4.89; Ta -1.77 3.02 5.06; Cu -3.60 -1.06 -4.89; Cu 3.97 -1.06 -4.89; N 1.60 0.12 6.49; N -0.94 -1.35 6.49; N 6.67 0.09 0.92; N -0.93 1.57 6.48; Cu -6.16 0.44 -2.79; Ta -4.30 -1.35 5.07; Ta -4.30 1.57 5.07; Cu 0.22 -0.40 -6.92; Cu -4.88 1.13 -4.88; Cu 6.46 0.46 -2.77; Ta -6.83 0.09 2.15; Cu -1.04 1.79 -6.93; Cu 5.24 1.12 -4.86; N 1.60 -2.81 6.49; Cu 1.48 1.79 -6.92; Cu -2.30 -0.40 -6.93; N 1.60 3.04 6.49; N -3.46 0.11 6.49; Cu 2.74 -0.40 -6.92; Cu -1.04 -2.59 -6.92; Cu 1.48 -2.59 -6.93; N 6.66 0.10 3.64; N 4.12 -1.35 6.49; N 4.12 1.57 6.48; Cu 0.22 3.98 -6.92; Cu -3.57 1.79 -6.93; Ta 0.74 -1.33 7.98; Ta 0.75 1.58 7.98; Ta -1.79 0.12 7.98; Cu 4.01 1.79 -6.93; Cu -4.84 -0.40 -6.93; Ta -6.83 0.11 5.07; Ta 3.27 0.12 7.98; Ta -1.78 -2.79 7.98; Cu 5.27 -0.40 -6.94; Ta -1.79 3.05 7.98; Cu -1.02 0.26 -8.98; Cu 1.52 0.26 -8.96; Ta -4.31 -1.33 7.98; Cu 0.25 -1.92 -8.99; Ta -4.31 1.58 7.98; N 6.65 0.11 6.49; N -0.94 1.58 9.12; Cu 0.26 2.45 -8.98; N -0.94 -1.33 9.23; N 1.59 0.13 9.24; Cu -2.27 -1.93 -8.98; Cu -2.28 2.46 -8.99; Cu 2.79 -1.93 -8.99; Cu -3.54 0.26 -8.96; N 1.59 -2.79 9.12; Cu 2.77 2.46 -8.99; N 1.59 3.04 9.23; Cu 4.04 0.26 -8.98; N -3.47 0.13 9.24; N 4.11 1.59 9.12; N 4.11 -1.33 9.23; Ta -6.84 0.12 7.98; Cu 0.35 -0.65 10.80; Cu -6.07 0.26 -8.98; Cu 1.53 1.59 10.80; Cu -2.18 -0.56 10.80; Cu 0.29 0.90 -11.01; Cu 6.57 0.26 -8.96; Cu -0.94 1.58 11.00; Cu 2.88 -0.56 10.80; Cu -1.00 -2.79 10.80; Cu -0.98 -1.27 -11.09; Cu 1.56 -1.25 -11.03; Cu -2.26 0.93 -11.02; N 6.64 0.13 9.24; Cu 2.79 0.93 -11.02; Cu 0.35 3.82 10.80; Cu 1.59 -2.79 11.00; Cu -3.52 1.59 10.80; Cu -0.96 3.13 -11.03; Cu 0.26 -3.45 -11.02; Cu 1.55 3.11 -11.09; Cu -3.49 -1.25 -11.03; Cu -4.71 -0.65 10.80; Cu 4.11 1.59 11.00; Cu 4.08 -1.27 -11.09; Cu -4.76 0.90 -11.01; Cu 5.40 -0.65 10.80; Cu 5.35 0.90 -11.01"}, "notes_on_the_results": {"doubts": ["In its lowest form at the interface the two sides have sheared by 0.4 Å, which one atom couldn't do to a wide interface, so its energy depends on the cell's coverage."]}, "run_times": ["relaxations with the learned potential PET-MAD, which propose the guest's sites, 3 runs (108 to 147 atoms): 73 to 306 s each on 16 vCPUs (AMD EPYC, Intel Xeon).", "r²SCAN relaxation, 6 runs (108 to 147 atoms): 95 to 1,187 s each on 8 vCPUs (AMD EPYC, Intel Xeon).", "r²SCAN single point, with a search for lower electronic states, in the DFT code, 2 runs (108 to 147 atoms): 36 to 69 s each on one H200.", "r²SCAN single point, with a search for lower electronic states, in the DFT code (108 atoms): 606 s on 16 vCPUs (AMD EPYC).", "PBEsol stresses of the perfect crystal, for its lattice, in the DFT code (1 atoms): 4 s on 16 vCPUs (AMD EPYC).", "PBEsol single point, with a search for lower electronic states, in the DFT code, 5 runs (108 to 148 atoms): 29 to 65 s each on one H100.", "PBEsol single point, with a search for lower electronic states, in the DFT code, 3 runs (108 to 147 atoms): 22 to 58 s each on one H200.", "RPBE stresses of the perfect crystal, for its lattice, in the DFT code (1 atoms): 5 s on 16 vCPUs (AMD EPYC).", "RPBE single point, with a search for lower electronic states, in the DFT code, 6 runs (108 to 148 atoms): 27 to 75 s each on one H100.", "r²SCAN relaxation, 3 runs (147 atoms): 1,084 to 4,678 s each on 16 vCPUs (Intel Xeon).", "r²SCAN single point, with a search for lower electronic states, in the DFT code, 7 runs (147 to 148 atoms): 46 to 184 s each on one H100.", "RPBE single point, with a search for lower electronic states, in the DFT code, 2 runs (147 atoms): 35 to 98 s each on one H200.", "r²SCAN relaxation, in which at least one calculation stopped for want of memory: 234 s on 8 vCPUs (AMD EPYC).", "r²SCAN relaxation (147 atoms): 21 s on one H200.", "r²SCAN relaxation, 5 runs (147 to 148 atoms): 31 to 63 s each on one H100."]}